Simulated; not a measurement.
{"formula": "WRuRhPt", "space_group": "Pmmm", "property": "plasma frequency and Fermi velocity", "method": {"name": "r²SCAN", "program": "The DFT code and BoltzTraP2 26.3.1", "known_error": "In our tests on 28 metals, its plasma frequencies missed the measured ones by 13% in the median and were mostly too high, most of all in the magnets Fe and FeSn, at 1.7 and 2.6 times the measured."}, "notes": ["BoltzTraP2 interpolated the bands from 559 irreducible k-points. The sums over the Fermi surface are at 300 K, without spin–orbit coupling. The plasma frequency is Drude's, unscreened. All electrons are taken to have one mean free path λ, which isn't calculated. Correlations that make electrons heavier are left out."], "values": {"plasma_frequency_eV": 5.32, "rms_fermi_velocity_1e5_m_per_s": 4.44, "resistivity_times_mean_free_path_1e-16_ohm_m2": 8.67, "lowest_plasma_frequency_eV": 5.13, "highest_plasma_frequency_eV": 5.56, "resistivity_times_mean_free_path_along_best_axis_1e-16_ohm_m2": 8.61, "resistivity_times_mean_free_path_along_worst_axis_1e-16_ohm_m2": 8.74}, "structure": {"cell": {"a": 3.777, "b": 3.848, "c": 3.964}, "sites": [["W", "1a", 0, 0, 0], ["Ru", "1f", 0.5, 0.5, 0], ["Rh", "1d", 0.5, 0, 0.5], ["Pt", "1g", 0, 0.5, 0.5]], "relaxed_in": "r²SCAN", "starting_structure": "a calculated one from the Alexandria database"}, "ground_state": {"method": "r²SCAN", "program": "dft", "energy_above_hull_meV_per_atom": 78, "magnetic_order": "none"}, "notes_on_the_results": {"notes": ["The plasma frequency is 5.56 eV along c, 5.27 along b and 5.13 along a, with a root mean square of 5.32. On their own k-mesh, these sums have 0.79 states per eV and atom at the Fermi level.", "The resistivity times λ is 8.61 × 10⁻¹⁶ Ω m² along b, 8.68 along c and 8.74 along a, with a harmonic mean of 8.67."]}, "run_times": {"this_property": ["r²SCAN single point with band energies, 3 runs (4 atoms, 700 k-points): from 12 s (bands at 320 k-points) to 32 s (bands at 559 k-points) on 4 vCPUs, summing to 69 s.", "BoltzTraP2, band interpolation and Boltzmann transport, 2 runs (4 atoms, 8 bands): 12 s (221 irreducible k-points) and 12 s (559 irreducible k-points) on 4 vCPUs (AMD EPYC).", "Together these used 6.2 vCPU-minutes."]}}